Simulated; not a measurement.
{"formula": "InSbS3", "space_group": "Pnma", "property": "point defect", "of": {"defect": "S on Sb's site"}, "method": {"name": "HSE06 supercell at one k-point, with the atoms relaxed from where r²SCAN+rVV10 left them after a search in PBEsol, and corrected for its size, with r²SCAN+rVV10's changes of energy in a larger supercell of 120 atoms", "program": "VASP 6.6.1, with our DFT code for the band gap and the permittivities, and pydefect 0.10.1 for the correction", "known_error": "This sort of defect wasn't checked systematically, but donors' levels deeper than 0.1 eV were 0.3 eV from measured ones on average, and anion vacancies' 0.5 eV; those tests had no larger supercell and no relaxation in the hybrid."}, "notes": ["Charges from +1 to −1 were calculated, in a supercell of 60 atoms whose images lie 10.1 Å apart. There, at one mean-value k-point, away from Γ, VASP relaxed eleven defect structures with PBEsol, and then, with r²SCAN+rVV10, the best at each charge that the defect held. A relaxation stops, often at its first step in the second functional, once it is predicted to gain under 4 meV more in the first or 8 meV in the second, and that gain is counted. One that runs out of steps may have up to 50 meV left. The size correction (after Kumagai and Oba) uses a static permittivity of 16 to 37 by axis.", "Only the nearest neighbours are listed, so longer bonds may be left out.", "The remaining notes are on the crystal's structure and ground state.", "The gap in r²SCAN+rVV10 is typically 20 to 30% too narrow, by our tests."], "caution": "The crystal's structure or ground state is in some doubt; see the notes after the results.", "values": {"host_band_gap_eV": 2.15, "stable_charges": [1, -1], "transition_levels": [{"charges": "+1/-1", "above_valence_band_eV": 0.96, "below_conduction_band_eV": 1.18}]}, "structure": {"cell": {"a": 9.325, "b": 3.824, "c": 13.277}, "sites": [["In", "4c", 0.1526, 0.25, 0.0438], ["Sb", "4c", 0.0268, 0.25, 0.6505], ["S", "4c", 0.001, 0.25, 0.8833], ["S", "4c", 0.1587, 0.25, 0.484], ["S", "4c", 0.3094, 0.25, 0.2082]], "relaxed_in": "r²SCAN+rVV10", "starting_structure": "a calculated one from the Materials Project"}, "ground_state": {"method": "r²SCAN+rVV10", "program": "our DFT code", "energy_above_hull_meV_per_atom": 0, "magnetic_order": "none"}, "notes_on_the_results": {"notes": ["VASP then relaxed the perfect cell and four of the defect's structures in HSE06, on the same lattice but without dispersion forces. The perfect cell's atoms moved by up to 0.05 Å, which gained 0.19 eV, and the defect's structures were given the same moves beforehand. The valence-band top is the perfect cell's highest level, moved by r²SCAN's step from its k-point to the true top. The gap of 2.15 eV is HSE06's by our DFT code on r²SCAN's structure, plus the 0.01 eV by which relaxing widened it at the cell's k-point. These values leave out spin–orbit coupling, which narrows the ground state's gap by 0.03 eV.", "With r²SCAN+rVV10, VASP also relaxed the states that are stable or nearly so in a larger supercell, of 120 atoms whose images lie 14.8 Å apart, and corrected them likewise. That changed their energies by −0.07 eV at +1, −0.03 eV at 0 and −0.06 eV at −1. HSE06 wasn't run in that cell, and its energies at those charges are given the same changes.", "As the Fermi level rises through the gap, the defect's charge goes from +1 to −1. (+1/−1) lies 0.96 eV above the valence-band top and 1.18 eV below the conduction-band bottom. It takes more than one electron at once (negative U), and there the charge 0 lies 0.12 eV higher.", "Counting from the valence-band top, the study from r²SCAN+rVV10's energies, in HSE06's gap of 2.14 eV on r²SCAN's structure, has (+1/0) at 0.91 eV; (0/−1) at 0.93 eV.", "At a charge of +1, it has 3 S at 2.06 Å, where Sb had 3 S at 2.48 to 2.54 Å, and lies 0.5 Å off the site. At a charge of −1, it has 2 S at 2.05 Å, where Sb had 3 S at 2.48 to 2.54 Å (of which 1 S is now 3.27 Å away), and lies 0.5 Å off the site.", "The defect's own relaxation in HSE06 gained 0.05 eV at +1, 0.02 eV at 0 and 0.02 eV at −1.", "The following capture's numbers are only for information, and aren't settled, since one of its two states isn't counted as stable. At a charge of 0 the defect can capture a hole from the valence-band top, which frees 1.08 eV. The atoms then move, by 7.8 amu^½ Å in mass-weighted distance, and give 0.86 eV to phonons, so the emission peaks at 0.22 eV. Of that relaxation, 0.11 eV is the correction for the cell's size, mostly for the ions' polarisation beyond it. The motion and its forces are only those within the cell. By the forces that set off that motion, the phonons' mean energy is 14 meV, and so the Huang–Rhys factor is 63. That makes the band 0.25 eV wide at half its height in the cold, and 0.50 eV at 300 K. The two states' parabolas cross 0.01 eV up, which is the classical barrier to capture without light. Any error in HSE06's gap passes into these energies. This capture is at the level (+1/0), 1.08 eV above the valence-band top and 1.07 eV below the conduction-band bottom. That isn't among the levels above, since the state at a charge of 0 misses being stable by 0.12 eV where it comes nearest. In that state, with one unpaired electron and 65% of the atoms' spin on two S, it has 2 S at 2.02 Å, where Sb had 3 S at 2.48 to 2.54 Å (of which 1 S is now 2.97 Å away), and lies 0.5 Å off the site.", "The remaining notes are on the crystal's structure and ground state.", "Learned potentials relaxed some other structures of this formula and put them higher, and DFT didn't calculate them, so one may still be lower."]}, "run_times": {"this_property": ["Our DFT code, r²SCAN single point, 2 runs (20 atoms): 11 s (20 k-points) and 27 s (84 k-points) on 4 vCPUs (AMD EPYC).", "Our DFT code, r²SCAN single point with band energies, 2 runs (20 atoms, 20 k-points): 8 s (bands at 24 k-points) and 14 s (bands at 67 k-points) on 16 vCPUs (AMD EPYC).", "Our DFT code, r²SCAN single point with band energies (20 atoms, 48 k-points, bands at 4 k-points): 20 s on 4 vCPUs (AMD EPYC).", "Our DFT code, HSE06 single point with band energies (20 atoms, 24 k-points, bands at 7 k-points): 4.7 min on 16 vCPUs (AMD EPYC).", "Our DFT code, r²SCAN DFPT Γ-point phonons, permittivity and Born charges with their ground state (20 atoms, 36 k-points, further k-points of its own for the field's response): 95 s on 16 vCPUs (AMD EPYC).", "pydefect, finite-size charge corrections, 24 runs: 2 to 6 s each on 4 vCPUs, summing to 76 s.", "Its runs, timed or not, include those on the perfect crystal, and the semilocal search for the defect's structures."]}}